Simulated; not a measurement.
{"formula": "Ba5In4Te4S7", "space_group": "Imm2", "property": "the gap in a hybrid whose share of exact exchange follows the crystal's screening", "method": {"name": "a dielectric-dependent hybrid, starting from the crystal as relaxed in r²SCAN+rVV10", "program": "dft", "run_in": "DD-r²SCANH with spin–orbit coupling", "in_general": "DD-r²SCANH is r²SCAN with a share 1/ε∞ of exact exchange at every range. Elements beyond Ni bring spin–orbit coupling, except beside some lanthanides. Zero-point motion, narrowing wide gaps by up to 1 eV, is omitted. Allowing for both, over 39 solids (Riemelmoser et al., 2026, Nat. Commun. 17, 8323) its mean error was 0.1 eV for gaps under 4.5 eV and 0.4 above. HSE06 rivals it only below 2 eV. The DFT code gives the permittivity and the levels, and our own scripts find the band edges among them.", "caveats": ["This hybrid has no fitted number, but its authors chose r²SCAN as its base by agreement with measured band gaps, and this crystal may have been among those compared."]}, "structure": {"cell": {"a": 4.391, "b": 39.104, "c": 7.361}, "sites": [["Ba", "2a", 0, 0, 0], ["Ba", "4d", 0, 0.1134, 0.1506], ["Ba", "4d", 0, 0.1846, 0.6505], ["In", "4d", 0, 0.302, 0.6298], ["In", "4d", 0, 0.4458, 0.0092], ["Te", "4d", 0, 0.0893, 0.6524], ["Te", "4d", 0, 0.2407, 0.0633], ["S", "2b", 0, 0.5, 0.1831], ["S", "4d", 0, 0.3418, 0.8835], ["S", "4d", 0, 0.3474, 0.3977], ["S", "4d", 0, 0.4476, 0.6744]], "relaxed_in": "r²SCAN+rVV10", "starting_structure": "a measured one from the Crystallography Open Database"}, "values": {"band_gap_by_DD-r²SCANH_in_eV": 2.46, "excess_of_the_least_direct_gap_over_the_band_gap_by_DD-r²SCANH_in_eV": 0.01, "electronic_permittivity_by_r²SCAN": 5.89}, "notes_on_the_results": {"notes": ["The DFT code calculated the crystal as relaxed in r²SCAN+rVV10, with no atom moved, in the dielectric-dependent hybrid DD-r²SCANH, which here is r²SCAN with 17.0% exact exchange at every range.", "That share is the inverse of the electronic permittivity, which by perturbation theory in r²SCAN is 5.89, the mean of the principal values 5.49, 5.68 and 6.49.", "Band gap in DD-r²SCANH, with spin–orbit coupling: 2.46 eV, indirect, from a point near k = (0.04, 0.04, 0) to Γ. At their nearest, the two edges' k-points lie 0.06 Å⁻¹ apart. The least direct gap is 2.47 eV, at Γ. Without the coupling the band gap is 2.55 eV. The change that the coupling makes was found on a coarser k-mesh. Here k is in the reciprocal axes of the conventional cell."]}, "run_times": {"this_calculation": ["r²SCAN DFPT permittivity and Born charges with their ground state (20 atoms, 40 k-points, 360-point k-mesh for the density and further k-points of its own for the field's response): 5.7 min on 16 vCPUs (Intel Xeon).", "r²SCAN-based global hybrid single point with band energies (20 atoms, 36 k-points, bands at 3 k-points): 6.4 min on 32 vCPUs (Intel Xeon).", "r²SCAN-based global hybrid single point with band energies (20 atoms, 15 k-points, bands at 5 k-points): 7.9 min on 16 vCPUs (AMD EPYC).", "r²SCAN+SOC single point with band energies (20 atoms, 15 k-points, with a search for the band edges over many further k-points): 5 s on one H100 GPU.", "r²SCAN-based global hybrid+SOC single point with band energies (20 atoms, 15 k-points, bands at 2 k-points): 82 min on 8 vCPUs (AMD EPYC).", "Together these used 18 vCPU-hours and 5 s of an H100."]}}